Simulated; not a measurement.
{"formula": "NpTe2Br2", "space_group": "C2/m", "property": "relaxed structure and formation energy", "method": {"name": "r²SCAN+rVV10", "program": "dft", "known_error": "On compounds of Pa to Cm in our tests, with or without rVV10, it missed over 50 measured formation enthalpies by 0.07 to 0.08 eV per atom and 147 volumes by 2.2% on average."}, "notes": ["The values with spin–orbit coupling rest on a further run, with no atom moved and the spins started along c. All the others leave it out. With Pa to Cm we haven't tested the coupling's effect on the formation energy against measurement, and it can differ much between functionals and between programs.", "The hull is built from a list of measured and predicted phases of these elements, in the same method. Most of those were relaxed by a learned potential and then loosely by DFT, which in a few left the potential's cell as it was.", "In our tests the cohesive energies of Th to Cm missed by up to 1 eV per atom.", "A label such as Te1 counts that element's sites, in the structure's order.", "The formation energy is relative to α-Np, trigonal Te and solid Br₂.", "Our list of phases has no other structure of this formula, so none was compared.", "A partly filled 5f shell has several states in r²SCAN, and a calculation can end in one that is up to 0.1 eV per atom above the lowest, with another gap and another ranking of the magnetic orders.", "The moments on neptunium are the spins alone, without the orbital moment, which opposes the spin and is usually as large or larger. The real moments on neptunium, and their order, may be quite different, or they may vanish.", "Neptunium has no stable isotope, so this crystal is radioactive.", "r²SCAN+rVV10 can choose the wrong magnetic order, or give one to a crystal that really has none."], "caution": "Some of these results are doubtful; see the notes after them.", "structure": {"cell": {"a": 7.204, "b": 14.483, "c": 7.317, "beta": 114.9}, "sites": [["Np", "4g", 0, 0.1555, 0], ["Te", "4i", 0.1326, 0, 0.348], ["Te", "4i", 0.3532, 0, 0.1304], ["Br", "8j", 0.2147, 0.2115, 0.7496]], "relaxed_in": "r²SCAN+rVV10", "before_relaxation": {"source": "a calculated one from the Alexandria database", "space_group": "C2/m", "cell": {"a": 7.337, "b": 13.749, "c": 7.789, "beta": 106.98}, "sites": [["Np", "4g", 0, 0.1541, 0], ["Te", "4i", 0.093, 0, 0.3212], ["Te", "4i", 0.3336, 0, 0.1115], ["Br", "8j", 0.231, 0.2148, 0.7694]]}}, "values": {"formation_energy_eV_per_atom": -1.185, "energy_above_hull_meV_per_atom": 113, "cohesive_energy_eV_per_atom": 3.76, "band_gap_eV": 0.19, "gap_is_direct": false, "least_direct_gap_eV": 0.51, "density_g_per_cm3": 6.26, "volume_Å3_per_atom": 34.62, "magnetic_order": "antiferromagnetic", "kind_of_order_is_decided_in_this_method": true, "net_moment_μB_per_formula_unit": 0.0, "formation_energy_with_spin_orbit_eV_per_atom": -1.158, "band_gap_with_spin_orbit_eV": 0.19, "dimensions_of_bonding": 2, "is_polar": false, "nearest_neighbours_Å": {"Te–Te": 2.68, "Np–Br": 2.85}, "neighbours": {"Np": "4 Br (2 at 2.85 and 2 at 2.97 Å) and 4 Te at 3.23 Å", "Te1": "1 Te at 2.68 Å and 2 Np at 3.23 Å", "Te2": "1 Te at 2.68 Å and 2 Np at 3.23 Å", "Br": "2 Np at 2.85 and 2.97 Å (102° apart)"}, "lowest_mixture_of_other_formulas": [{"formula": "NpBr3", "space_group": "P6_3/m", "share_of_atoms": 0.533, "formation_energy_eV_per_atom": -1.952, "structure_is_from": "the Materials Project"}, {"formula": "NpTe3", "space_group": "Cmcm", "share_of_atoms": 0.267, "formation_energy_eV_per_atom": -0.961, "structure_is_from": "the Materials Project"}, {"formula": "Te", "share_of_atoms": 0.2}], "energy_above_that_mixture_meV_per_atom": 113}, "notes_on_the_results": {"notes": ["DFT reaches this structure both by itself and after a learned potential has taken the relaxation's first steps. No distortion of lower symmetry was looked for, except any that an order of spins or orbitals brings, so the crystal may be unstable against one.", "Through its 4 Te and 4 Br, Np shares a face with 1 Np, and edges with 2 Np.", "The strongest bonds, judged by their lengths, form layers, and the shortest contact between those is Te–Te at 3.49 Å.", "A distortion to a lower symmetry strains the crystal by up to 0.3% and shifts atoms by up to 0.05 Å, which is averaged out in the structure that is given.", "The band gap is indirect, from the zone-boundary point k = (0.5, 0.5, −0.5) to the zone-boundary point k = (0, 1, 0.5). The least direct gap lies at the zone-boundary point k = (0, 1, 0.5). r²SCAN puts the filled 5f levels of neptunium too high and the empty ones too low, so the real gap may be much wider than r²SCAN's, as it was by 1.5 to 2 eV in our tests of three dioxides. Here k is in the reciprocal axes of the conventional cell.", "Spin–orbit coupling changes the gap by at most a third, and on average narrows the direct gaps by under a third of the least one, so the bands are taken not to be inverted by it."]}, "run_times": {"relaxation_and_ground_state": ["The learned potential PET-OMat, first guess at the structure, which DFT may not use (10 atoms): 10 s on 4 vCPUs (Intel Xeon).", "r²SCAN+rVV10 single point, 2 runs (10 atoms, spin-polarised): 3.8 min (3×3×3 k-mesh) and 4.0 min (30 k-points) on 4 vCPUs (Intel Xeon).", "r²SCAN+rVV10 single point, 26 runs (spin-polarised): from 29 s (10 atoms, 135 k-points, light settings) to 14 min (20 atoms, 90 k-points, light settings) on 16 vCPUs, summing to 85 min.", "r²SCAN+rVV10 single point, 3 runs (20 atoms, spin-polarised): from 7.7 min (75 k-points) to 15 min (144 k-points) on 32 vCPUs (Intel Xeon), summing to 33 min.", "r²SCAN+rVV10 relaxation, 11 runs (spin-polarised): from 1.8 min (10 atoms, 48 k-points, 5 steps) to 35 min (20 atoms, 75 k-points, 14 steps) on 16 vCPUs (Intel Xeon), summing to 3.5 h.", "r²SCAN+rVV10 relaxation, 5 runs (20 atoms, spin-polarised): from 9.9 min (75 k-points, 2 steps) to 63 min (75 k-points, 13 steps) on 32 vCPUs, summing to 2.8 h.", "r²SCAN+rVV10 relaxation, with its SCF unconverged, 2 runs (20 atoms, spin-polarised): 8.0 min (32 k-points) and 41 min (160 k-points) on 16 vCPUs (Intel Xeon).", "r²SCAN+rVV10 single point with band energies, 4 runs (10 atoms, spin-polarised): from 3.3 min (48 k-points, bands at 14 k-points) to 6.0 min (5×5×5 k-mesh, bands at 247 k-points) on 16 vCPUs (Intel Xeon), summing to 21 min.", "r²SCAN+rVV10+SOC single point with band energies, 2 runs (10 atoms, 48 k-points): 32 min (bands at 14 k-points) and 69 min (with a search for the band edges over many further k-points) on 16 vCPUs (Intel Xeon).", "Together these used 231 vCPU-hours."]}}